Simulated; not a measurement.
{"formula": "SrPt2InSi", "space_group": "P4/nmm", "property": "plasma frequency and Fermi velocity", "method": {"name": "r²SCAN", "program": "The DFT code and BoltzTraP2 26.3.1", "known_error": "In our tests on 28 metals, its plasma frequencies missed the measured ones by 13% in the median and were mostly too high, most of all in the magnets Fe and FeSn, at 1.7 and 2.6 times the measured."}, "notes": ["BoltzTraP2 interpolated the bands from 654 irreducible k-points. The sums over the Fermi surface are at 300 K, without spin–orbit coupling. The plasma frequency is Drude's, unscreened. All electrons are taken to have one mean free path λ, which isn't calculated. Correlations that make electrons heavier are left out."], "values": {"plasma_frequency_eV": 4.85, "rms_fermi_velocity_1e5_m_per_s": 5.97, "resistivity_times_mean_free_path_1e-16_ohm_m2": 13.3, "lowest_plasma_frequency_eV": 4.25, "highest_plasma_frequency_eV": 5.12, "resistivity_times_mean_free_path_along_best_axis_1e-16_ohm_m2": 12.0, "resistivity_times_mean_free_path_along_worst_axis_1e-16_ohm_m2": 17.3}, "structure": {"origin_choice": 2, "cell": {"a": 4.413, "c": 10.509}, "sites": [["Sr", "2c", 0.25, 0.25, 0.2365], ["Pt", "2a", 0.75, 0.25, 0], ["Pt", "2c", 0.25, 0.25, 0.6659], ["In", "2b", 0.75, 0.25, 0.5], ["Si", "2c", 0.25, 0.25, 0.8907]], "relaxed_in": "r²SCAN", "starting_structure": "a calculated one from the Open Quantum Materials Database"}, "ground_state": {"method": "r²SCAN", "program": "dft", "energy_above_hull_meV_per_atom": 0, "magnetic_order": "none"}, "notes_on_the_results": {"notes": ["The plasma frequency is 5.12 eV in the ab plane and 4.25 along c, with a root mean square of 4.85. On their own k-mesh, these sums have 0.52 states per eV and atom at the Fermi level.", "The resistivity times λ is 12.0 × 10⁻¹⁶ Ω m² in the ab plane and 17.3 along c, with a harmonic mean of 13.3."]}, "run_times": {"this_property": ["r²SCAN single point with band energies (10 atoms, 256 k-points, bands at 50 k-points): 23 s on 4 vCPUs (AMD EPYC).", "r²SCAN single point with band energies, 6 runs (10 atoms, 256 k-points): from 7 s (bands at 105 k-points) to 25 s (bands at 654 k-points) on 16 vCPUs (AMD EPYC), summing to 99 s.", "BoltzTraP2, band interpolation and Boltzmann transport, 4 runs (10 atoms, 8 bands): from 11 s (252 irreducible k-points) to 16 s (654 irreducible k-points) on 4 vCPUs (AMD EPYC), summing to 52 s.", "Together these used 31 vCPU-minutes."]}}